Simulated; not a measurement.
{"formula": "MnGaSn", "space_group": "I4/mmm", "property": "surface energy and work function", "of": {"face": "(1 0 1)", "termination": "half a plane of Ga, with half a plane of Mn at 0.53 Å, half a plane of Ga at 1.06 Å and Sn at 1.94 Å beneath it as cut"}, "method": {"name": "r²SCAN on a slab", "program": "dft", "known_error": "In our r²SCAN tests on four faces of Fe and Ni, work functions were 0.25 to 1.0 eV too low, and Fe's mean surface energy matched measurement; other magnets' are untested."}, "notes": ["The slab was started in the crystal's magnetic order, and no other was tried at the face.", "The surface stress is rough: in our test on one face of a metal, it went from 0.8 to 1.9 N/m with the mesh and the thickness.", "The moments are sizes, for each element's outermost atoms, however deep those lie. Each is within a sphere whose radius is about 0.4 of its atom's shortest bond, so a change in that bond at the face changes the value by that alone.", "The cut isn't flat, but goes round some atoms.", "The cut breaks 17.8 Ga–Sn (2.73 to 3.02 Å), 7.1 Mn–Ga (2.69 Å), 7.1 Mn–Mn (3.01 Å) and 7.1 Mn–Sn (2.84 Å) bonds per nm², for the two new faces together.", "The slab is bare and stoichiometric. A learned potential (PET-OMat) chose its cut and starting positions, from which r²SCAN relaxed it. A reconstruction may have been missed, and no other thickness was tried.", "The values leave out spin–orbit coupling.", "The remaining notes are on the crystal's structure and ground state.", "r²SCAN puts grey tin, the reference for Sn, about 0.1 eV per atom too far below white tin, the metal (against the real difference in Mehl et al., arXiv:2010.07168). So a metal's formation energy can be about 0.1 eV too high for each Sn atom, as our fit to measured intermetallics also finds, with a wide scatter. That changes its energy above the hull only where elemental Sn is a competing phase.", "r²SCAN can give a metal moments that are too large, or that the real one lacks, and can choose the wrong order.", "r²SCAN's large moments on Mn made several metals' volumes over 5% too large in our tests."], "caution": "The crystal's structure or ground state is in some doubt; see the notes after the results.", "structure": {"cell": {"a": 4.257, "c": 12.514}, "sites": [["Mn", "4c", 0, 0.5, 0], ["Ga", "4e", 0, 0, 0.1315], ["Sn", "4e", 0, 0, 0.3495]], "relaxed_in": "r²SCAN", "starting_structure": "a calculated one from the Alexandria database", "slab": {"atoms": 36, "thickness_A": 12.1, "surface_cell": {"a": 4.26, "b": 13.22, "gamma": 90.0}}}, "values": {"surface_energy_J_per_m2": 1.08, "work_function_eV": 4.35, "tensile_surface_stress_averaged_over_directions_N_per_m": 0.6, "outer_atoms_move_out_from_slab_middle_A": {"Ga": -0.18}, "moment_within_spheres_of_topmost_atoms_μB": {"Mn": 3.85}, "their_moment_within_spheres_in_the_crystal_μB": {"Mn": 3.63}}, "ground_state": {"method": "r²SCAN", "program": "dft", "energy_above_hull_meV_per_atom": 77, "magnetic_order": "antiferromagnetic", "kind_of_order_is_decided_in_this_method": false}, "notes_on_the_results": {"notes": ["Another cut of this face gives 1.02 J/m².", "The remaining notes are on the crystal's structure and ground state.", "The magnetic order is undecided, since the lowest states are too close to rank with confidence."]}, "run_times": {"this_property": ["The learned potential PET-OMat, first guess at the structure, which DFT may not use (12 atoms): 9 s on 4 vCPUs (Intel Xeon).", "The learned potential PET-OMat, screening and relaxations of candidate slabs, 3 runs (at most 96 atoms): from 51 s (1 face) to 3.2 min (12 faces) on 16 vCPUs, summing to 5.3 min.", "r²SCAN relaxation in a fixed cell (12 atoms, 81 k-points, spin-polarised, cell with vacuum, 4 steps): 31 s on 4 vCPUs (Intel Xeon 6975P-C).", "r²SCAN single point, 2 runs (12 atoms, spin-polarised): 43 s (1,014 k-points) and 57 s (169 k-points, cell with vacuum) on 4 vCPUs (Intel Xeon).", "r²SCAN relaxation in a fixed cell, 4 runs (spin-polarised, cell with vacuum): from 2.2 min (48 atoms, 18 k-points, 5 steps) to 8.7 min (36 atoms, 27 k-points, 8 steps) on 16 vCPUs (Intel Xeon), summing to 19 min.", "r²SCAN single point, 7 runs (spin-polarised): from 28 s (12 atoms, 1,105 k-points) to 12 min (72 atoms, 35 k-points, cell with vacuum) on 16 vCPUs (Intel Xeon), summing to 30 min.", "Together these used 15 vCPU-hours.", "These runs were for 5 cuts of its faces together."]}}